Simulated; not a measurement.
{"formula": "AcSeF", "space_group": "P6_3/mmc", "property": "spin–orbit splittings at the band edges", "method": {"name": "r²SCAN with spin–orbit coupling", "program": "dft", "known_error": "In our tests on 11 semiconductors with no atom heavier than tellurium, r²SCAN's split-off energies were typically 5% under the measured ones (in Carrier and Wei, arXiv:cond-mat/0403409), while its gaps are usually too narrow, and its spin splittings have had only one test against measurement (Sakano et al., arXiv:1205.3005)."}, "notes": ["The bands, and so the gap, were made self-consistent with spin–orbit coupling, with no atom moved.", "The crystal has an inversion, which with time reversal keeps every level twofold, so no band's spins are split.", "The remaining notes are on the crystal's structure and ground state.", "The gap in r²SCAN is typically 20 to 30% too narrow, by our tests.", "With spin–orbit coupling a gap in r²SCAN is usually too narrow, so it needn't be nearer the real one than the gap without."], "caution": "The crystal's structure or ground state is in some doubt; see the notes after the results.", "structure": {"cell": {"a": 4.372, "c": 8.435}, "sites": [["Ac", "2c", "1/3", "2/3", 0.25], ["Se", "2a", 0, 0, 0], ["F", "2d", "1/3", "2/3", 0.75]], "relaxed_in": "r²SCAN", "starting_structure": "a guess, made by putting other elements into another crystal's structure, and relaxing or resizing it with learned potentials"}, "values": {"r²SCAN_gap_without_the_coupling_eV": 2.6, "r²SCAN_gap_with_the_coupling_eV": 2.43, "valence_top_at": "Γ", "conduction_bottom_at": "Γ", "valence_split_off_energy_eV": 0.59, "valence_spin_splitting_meV": 0, "valence_spin_splitting_coefficient_α_eV_Å": 0, "conduction_spin_splitting_meV": 0, "conduction_spin_splitting_coefficient_α_eV_Å": 0}, "ground_state": {"method": "r²SCAN", "program": "dft", "energy_above_hull_meV_per_atom": 0, "magnetic_order": "none"}, "notes_on_the_results": {"notes": ["Without the coupling, the valence edge at Γ has three levels within 58 meV. With it, the second pair of levels there lies 54 meV lower than the first, and the third 623 meV lower. That fits one threefold level which the crystal field has split, with a split-off energy of 594 meV, though the levels' orbitals weren't examined.", "Without the coupling, the conduction edge isn't a threefold level that lies clear of the other bands, so it gets no split-off energy.", "The remaining notes are on the crystal's structure and ground state.", "Learned potentials relaxed some other structures of this formula and put them higher, and DFT didn't calculate them, so one may still be lower."]}, "run_times": {"this_property": ["r²SCAN+SOC single point with band energies (6 atoms, 81 k-points, with a search for the band edges over many further k-points): 35 s on 16 vCPUs (Intel Xeon)."]}}